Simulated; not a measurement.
{"formula": "ZrCo", "space_group": "Pnma", "property": "relaxed structure and formation energy", "method": {"name": "r²SCAN", "program": "dft", "known_error": "On magnetic metals in our tests, it missed measured formation enthalpies by 0.08 eV per atom and volumes by 2% on average. Its competing phases and elements may have used any of our builds. Put on one zero, their energies agreed within 0.13 meV per atom in nine of ten, but about one magnetic run in fifty ended in another state."}, "notes": ["A learned potential took the relaxation's first steps, and DFT finished it. No distortion of lower symmetry was looked for, except any that an order of spins or orbitals brings, so the crystal may be unstable against one.", "The hull is built from a list of measured and predicted phases of these elements, in the same method. Most of those were relaxed by a learned potential and then loosely by DFT, which in a few left the potential's cell as it was.", "In our tests the cohesive energies of 22 transition metals missed by 0.4 eV per atom on average, and a compound carries its elements' errors in proportion.", "The states at the Fermi level are averaged over about 0.1 eV.", "The formation energy is relative to ω-Zr (lower in r²SCAN than its usual form) and ferromagnetic fcc Co (lower in r²SCAN than its usual form).", "r²SCAN puts the magnetic metals Cr, Fe and Co too low in energy beside many of their compounds, so one that has been made can seem unstable, most of all where that element is among its competing phases. In our tests, the formation energies of CoSb, Co₂P, Zr₂Co, HfCo₂, FeGe, FeSi and Cr₃Si lay about 0.1 to 0.2 eV per atom above measured ones, but those of Pt's alloys with Cr or Fe (CrPt₃, FePt, FePt₃ and Fe₃Pt) lay about as far below.", "r²SCAN can give a metal moments that are too large, or that the real one lacks, and can choose the wrong order."], "structure": {"cell": {"a": 6.05, "b": 4.295, "c": 5.013}, "sites": [["Zr", "4c", 0.1768, 0.25, 0.137], ["Co", "4c", 0.0459, 0.25, 0.6557]], "relaxed_in": "r²SCAN", "before_relaxation": {"source": "a calculated one from the Open Quantum Materials Database", "space_group": "Pnma", "cell": {"a": 5.986, "b": 4.23, "c": 5.093}, "sites": [["Zr", "4c", 0.1763, 0.25, 0.1365], ["Co", "4c", 0.0449, 0.25, 0.6547]]}}, "values": {"formation_energy_eV_per_atom": -0.195, "energy_above_hull_meV_per_atom": 123, "cohesive_energy_eV_per_atom": 5.4, "band_gap_eV": 0.0, "states_at_fermi_level_per_eV_per_atom": 0.47, "unenhanced_sommerfeld_coefficient_mJ_per_K2_per_mol_of_atoms": 1.11, "density_g_per_cm3": 7.66, "volume_Å3_per_atom": 16.28, "magnetic_order": "antiferromagnetic", "kind_of_order_is_decided_in_this_method": true, "net_moment_μB_per_formula_unit": 0.0, "dimensions_of_bonding": 3, "is_polar": false, "nearest_neighbours_Å": {"Zr–Co": 2.54}, "neighbours": {"Zr": "7 Co at 2.54 to 2.74 Å and 8 Zr (2 at 3.23, 2 at 3.33 and 4 at 3.42 Å)", "Co": "7 Zr at 2.54 to 2.74 Å and 2 Co at 2.71 Å"}, "lowest_mixture_of_other_formulas": [{"formula": "ZrCo2", "space_group": "Fd-3m", "share_of_atoms": 0.545, "formation_energy_eV_per_atom": -0.214, "structure_is_from": "the Materials Project"}, {"formula": "Zr7Co3", "space_group": "P6_3mc", "share_of_atoms": 0.455, "formation_energy_eV_per_atom": -0.161, "structure_is_from": "Alexandria"}], "energy_above_that_mixture_meV_per_atom": -5}, "measured": ["Measured on ZrCo (Pm-3m): density 7.7 g/cm³.", "Measured on CoZr (Pm-3m): formation enthalpy -71.6 kJ/mol, or -0.371 eV/atom (298 K, direct synthesis calorimetry).", "Measured on CoZr (Pm-3m): formation enthalpy -71.6 kJ/mol (298 K, direct synthesis calorimetry).", "Measured on ZrCo (Pm-3m): volume 16.29 Å³/atom (diffraction).", "Measured on ZrCo (Pm-3m): volume 16.09 Å³/atom (diffraction)."], "notes_on_the_results": {"notes": ["The crystal lies 123 meV per atom above another structure of this formula, a measured one (COD 1524036) in space group Pm-3m. That structure has a formation energy of −0.318 eV per atom and 16.5 Å³ per atom, and is listed with 2 atoms in its primitive cell. On its own mesh of k-points, that structure's gap is zero in r²SCAN.", "The relaxed crystal is itself among the listed phases, one built by analogy with a form of ZrRh."]}, "run_times": {"relaxation_and_ground_state": ["The learned potential PET-OMat, first guess at the structure, which DFT may not use (8 atoms): 8 s on 4 vCPUs (Intel Xeon).", "r²SCAN single point, 17 runs (8 atoms): from 8 s (240 k-points, light settings) to 43 s (240 k-points, spin-polarised, light settings) on 4 vCPUs (AMD EPYC), summing to 6.5 min.", "r²SCAN single point, 11 runs (spin-polarised): from 10 s (16 atoms, 120 k-points, light settings) to 35 s (16 atoms, 147 k-points, light settings) on 16 vCPUs (AMD EPYC), summing to 4.3 min.", "r²SCAN relaxation, 4 runs (8 atoms): from 6 s (300 k-points, 7 steps) to 34 s (672 k-points, spin-polarised, 4 steps) on 16 vCPUs (AMD EPYC), summing to 78 s.", "r²SCAN single point with band energies (8 atoms, 672 k-points, bands at 300 k-points, spin-polarised): 34 s on 16 vCPUs (AMD EPYC).", "Together these used 2.1 vCPU-hours."]}}